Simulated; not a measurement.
{"step": "SiI* + H* → HI* + Si*", "face": "Mo(321)", "about": "Part of a network of reactions for the thermal atomic layer deposition of Mo on itself. The slab was cut from the crystal at rev-vdW-DF2's lattice (a = 3.149 Å), and is 8.2 Å thick, with its lowest 45% of atoms held. It has narrow (110) terraces, between close-packed steps. In rev-vdW-DF2's tests of this slab with Cl, CO and an adatom, a finer k-mesh than the energies' moved an energy of adsorption by up to 0.02 eV (0.9%), a wider cell (where the site was the same) by 0.010 eV (0.5%), and more held layers by 0.007 eV (0.4%), where the percentages are of those energies' mean size.", "method": "Plane-wave PAW DFT in our DFT code. rev-vdW-DF2 made the structures and vibrations, from starts that learned potentials proposed, and r²SCAN+rVV10, optB88-vdW and RPBE are single points on those structures. optB88-vdW is close kin to rev-vdW-DF2, so their agreement shows little, and RPBE has no dispersion, so it binds large fragments too weakly. A star marks what is adsorbed. Each fragment is alone in its cell on a clean face, where a film that grows is crowded and rough. Energies are electronic, with no zero-point energy unless they say so. The slab is Mo66, with its lowest 30 atoms held, in a cell of 1.11 nm² by 25 Å, with a dipole correction. Its k-mesh is 2×2 shifted for structures and 3×3 for energies, which are extrapolated from a Gaussian smearing of 0.2 eV. Each energy had a search for lower electronic states. rev-vdW-DF2's also tested for a magnet, and the other methods have spin only where it found one. Reactants and products are each at their lowest found, and apart, from runs that aren't among those timed here.", "search": "The learned potential PET-MAD began 36 scans and 80 guesses with the bonds half made, and refined the lowest, which it also tried at 24 other places. Another learned potential climbed from 32 copies of the lowest tops.", "known_errors": ["Against 9 binding energies of H, O and small molecules on Ru, Rh and Ir, derived from measurements, the mean absolute error was 0.33 eV (29% of the mean size) in rev-vdW-DF2, 0.49 (43%) in r²SCAN+rVV10, 0.33 (29%) in optB88-vdW and 0.29 (25%) in RPBE. In rev-vdW-DF2, all of them were too strong. RPBE's error is mostly that of NH₃ and two alkanes, which it binds too weakly or not at all. In rev-vdW-DF2, 7 differences between them of over 0.2 eV (0.61 on average) were 25% off, and 100% had the right sign. So rev-vdW-DF2 missed our pass mark (0.2 eV and 25%, with differences under 50% off and 85% right in sign). Trends between faces are barely tested. No measured case had a halogen, a precursor or a large ligand, or was on Mo or a compound.", "A random 162 steps were searched again on PET-MAD alone, about three times as hard and from another seed. In rev-vdW-DF2 its top was over 0.1 eV lower (about 14% of a typical barrier) in 24, and that much higher in 11. Only 10 of the lower ones were converged saddles that lead to the products, and those were at most 0.5 eV lower.", "As a test of the program alone, VASP made r²SCAN+rVV10 single points on the same structures for 1099 steps of smaller fragments without spin. Its barriers differed from our DFT code's by a mean 0.004 eV (0.6% of their mean size), and by at most 0.03."], "outcome": "Its barrier is unknown, which doesn't show that the step is slow. DFT converged no saddle on the lowest proposed path, and gave no sound estimate of its top.", "reaction_energy_eV": {"rev-vdW-DF2": 0.2, "r²SCAN+rVV10": 0.28, "optB88-vdW": 0.3, "RPBE": 0.54, "range": "0.34 eV, 103% of their mean size (0.10 eV without RPBE)", "signs": "agree"}, "run_times": ["a search for a fragment's poses with the learned potential PET-MAD (68 atoms): 270 s on 16 vCPUs (Intel Xeon).", "a search for a step's saddles with the learned potential PET-MAD (69 atoms): 2,665 s on 16 vCPUs (Intel Xeon).", "rev-vdW-DF2 search for a saddle and its ends in our DFT code, with the learned potential PET-MAD choosing the steps, 2 runs (69 atoms): 5,409 to 16,383 s each on 16 vCPUs (AMD EPYC, Intel Xeon).", "rev-vdW-DF2 relaxation of a slab in our DFT code (66 atoms): 29 s on 16 vCPUs (AMD EPYC).", "rev-vdW-DF2 single point on a slab in our DFT code, with a search for lower electronic states, 2 runs (66 atoms): 36 to 596 s each on 16 vCPUs (AMD EPYC).", "r²SCAN+rVV10 single point on a slab in our DFT code, with a search for lower electronic states (66 atoms): 148 s on 16 vCPUs (AMD EPYC).", "optB88-vdW single point on a slab in our DFT code, with a search for lower electronic states (66 atoms): 84 s on 16 vCPUs (AMD EPYC).", "RPBE single point on a slab in our DFT code, with a search for lower electronic states (66 atoms): 65 s on 16 vCPUs (AMD EPYC).", "searches for saddles and their ends with a learned potential, and not DFT (69 atoms): 27 s on one shared H100.", "rev-vdW-DF2 relaxation of a held top in our DFT code, with the learned potential PET-MAD choosing the steps (69 atoms): 386 s on 16 vCPUs (AMD EPYC)."]}